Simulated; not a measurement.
{"formula": "K3PbIrO6", "space_group": "R-3c", "property": "refractive index and optical absorption", "method": {"name": "r²SCAN by independent particles, moved to HSE06's gap, without excitons, local fields, phonons or spin–orbit coupling", "program": "dft", "known_error": "We have no test on magnets, and in our tests on 54 other crystals with direct gaps over 1.2 eV, it missed the refractive index measured below the gap by 3% on average."}, "notes": ["Spin–orbit coupling, which is left out, may change the gap and this spectrum.", "The onsets share the error of HSE06's gap. In our one test on a magnet of a 4d or 5d metal HSE06's gap was about 2 eV wider than the measured one, and in 44 magnetic insulators of 3d metals it missed by 0.7 eV on average.", "The remaining notes are on the crystal's structure and ground state.", "The ground state's two gaps alone don't show whether spin–orbit coupling has inverted the bands.", "With spin–orbit coupling a gap in r²SCAN is usually too narrow, unless the bands are inverted, so it needn't be nearer the real one than the gap without.", "The magnetic orders were compared without spin–orbit coupling, which is strong on Ir, and can change which is lowest.", "r²SCAN can choose the wrong magnetic order, or give one to a crystal that really has none."], "caution": "Some of these results are doubtful; see the notes after them.", "structure": {"cell": {"a": 10.289, "c": 11.745}, "sites": [["K", "18e", 0.361, 0, 0.25], ["Pb", "6a", 0, 0, 0.25], ["Ir", "6b", 0, 0, 0], ["O", "36f", 0.016, 0.155, 0.395]], "relaxed_in": "r²SCAN", "starting_structure": "a guess, made by putting other elements into another crystal's structure, and relaxing or resizing it with learned potentials"}, "values": {"refractive_index_at_long_wavelengths": 2.41, "electronic_permittivity": 6.09, "refractive_index_at_589_nm": 3.95, "refractive_index_at_589_nm_by_polarisation": {"across c": 2.39, "along c": 7.06}, "birefringence_at_long_wavelengths": 1.17, "birefringence_at_589_nm": 4.669, "abbe_number": null, "onset_of_direct_absorption_at_1_per_μm_eV": 1.79, "onset_above_band_gap_eV": 0.16, "onset_of_direct_absorption_at_10_per_μm_eV": 2.1, "direct_absorption_at_589_nm_per_μm": 13, "efficiency_of_an_ideal_solar_cell_0.5_μm_thick_by_direct_absorption_percent": 22.0}, "ground_state": {"method": "r²SCAN", "program": "dft", "energy_above_hull_meV_per_atom": 0, "magnetic_order": "antiferromagnetic"}, "notes_on_the_results": {"notes": ["Every transition is moved up by 0.94 eV, which makes the least direct gap 1.67 eV, as in HSE06. The band gap in HSE06 is 1.63 eV, and without phonons nothing is absorbed between the two.", "The transition across r²SCAN's least direct gap, at Γ, is forbidden or nearly so: its Kane energy 2|p|²/m is under 0.01 eV. The first transition at that point whose mean Kane energy is 1 eV or more lies 0.63 eV higher.", "The polarisations' onsets lie close together: their spread, from where one reaches 1 per μm to where all do, is 0.02 eV.", "Up to 9 eV, the mean ε₂, smoothed by 0.1 eV, has 6 peaks, of which the lowest in energy and the most prominent are 12 at 2.4 eV, 7.2 at 3.2 eV, 4.6 at 6.9 eV and 5.3 at 8.2 eV.", "Light of 589 nm lies above the direct gap, so the index there is the real part of a complex one, which we haven't tested and which can change fast with the wavelength. The mean index doesn't rise from 656 nm to 486, where it is 2.96 and 2.39, so it has no Abbe number.", "The mean indices, the absorption, its onsets and the efficiency are from n and k averaged over the three principal polarisations, whose permittivities are the eigenvalues of the complex tensor. The electronic permittivity is the mean of those eigenvalues in the static limit, and so needn't be the mean index squared. At 589 nm the three polarisations have indices of 2.39, 2.39 and 7.06, and coefficients 4πk/λ of 3.9, 3.9 and 31 per μm. Where the polarisations differ much, a real film or powder can be far from their mean, depending on its grains' size and orientation.", "Sunlight (AM1.5G) offers 24.6 mA/cm² above the band gap of 1.63 eV, of which a film 500 nm thick on a mirror, with no reflection at its front, absorbs 18.1. With only the radiative loss of a perfect absorber with that gap, a film's efficiency would be 22.0%. That is as uncertain as the absorption near the edge.", "The shift exceeds the gap that it corrects, so the strength of the absorption near the edge is uncertain. Where that absorption is strong, the index is uncertain too, even at long wavelengths. In a magnet one shift for all transitions is crude, and those within an ion's own shell, which colour many such crystals, are missing. With Pb, spin–orbit coupling could lower the edge by anything from almost nothing to about 1.2 eV, and no value from this spectrum is corrected for that. If p, d or f levels of Pb and Ir form a band edge, spin–orbit coupling mixes them, which can brighten a weak or forbidden transition, though not one that parity forbids.", "The remaining notes are on the crystal's structure and ground state.", "Without a U, the gap in r²SCAN of a compound with moments on an open d shell can be several times too narrow."]}, "run_times": {"this_property": ["HSE06 single point with band energies (22 atoms, 3×3×3 k-mesh, bands at 3 k-points, spin-polarised): 64 s on 16 vCPUs (AMD EPYC).", "r²SCAN single point with independent-particle optics (22 atoms, 112 k-points, 178 bands, k·p interpolation between the k-points, spin-polarised): 61 s on 16 vCPUs (AMD EPYC).", "r²SCAN single point with independent-particle optics (22 atoms, 112 k-points, 1 k-point for the optics, 40 empty bands, spin-polarised): 33 s on 16 vCPUs (AMD EPYC).", "Together these used 42 vCPU-minutes."]}}